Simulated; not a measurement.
{"formula": "ScRh4Sn2", "space_group": "R-3m", "property": "Mössbauer parameters", "of": {"nucleus": "119Sn"}, "method": {"name": "r²SCAN", "program": "dft", "known_error": "In our tests its isomer shifts missed 27 measured ones by 0.12 mm/s on average, and its splittings were typically a quarter off, and too large for tin(II)."}, "notes": ["The parameters are for atoms at rest. Velocities are for the γ ray of 23.87 keV. The splitting has the sign of eQVzz, for the excited level's tabulated quadrupole moment Q of −132 mb (Stone, IAEA, INDC(NDS)-0833, 2021).", "The isomer shift is against CaSnO₃ or SnO₂, from the density at the nucleus by a straight line that is fitted to the measured shifts of 27 sites. How well it ranks similar crystals hasn't been tested.", "Spin–orbit coupling is left out, which can move the gradients at and beside Sn. In our tests it moved some heavy elements' by next to nothing, and Bi's in Bi₂Se₃ by over half."], "values": {"sites": {"Sn": {"isomer_shift_mm_per_s": 1.47, "quadrupole_splitting_mm_per_s": -0.14, "Vzz_1e21_V_per_m2": 1.71, "asymmetry": 0, "Vzz_axis": "along c (towards a neighbouring Rh)"}}}, "structure": {"cell": {"a": 4.399, "c": 21.653}, "sites": [["Sc", "3a", 0, 0, 0], ["Rh", "6c", 0, 0, 0.1243], ["Rh", "6c", 0, 0, 0.375], ["Sn", "6c", 0, 0, 0.2453]], "relaxed_in": "r²SCAN", "starting_structure": "a calculated one from the Alexandria database"}, "ground_state": {"method": "r²SCAN", "program": "dft", "energy_above_hull_meV_per_atom": 61, "magnetic_order": "none"}, "notes_on_the_results": {"notes": ["By Löwdin's projections, Sn's valence shell holds 1.34 s and 2.74 p electrons, of which the p orbital along the axis of Vzz holds 0.91 electrons, and the two across it 0.91 each on average. These counts move charge from anions to cations, so they compare only between sites with like neighbours, and to about 0.03 electron. In our tests an imbalance of under 0.2 electron followed the gradient poorly. In a few test crystals an s electron was worth about +3.6 mm/s of shift, and a p electron −0.4."]}, "run_times": {"this_property": ["r²SCAN single point with electric field gradients (7 atoms, 4,000 k-points): 22 s on 16 vCPUs (Intel Xeon).", "r²SCAN single point with electric field gradients (7 atoms, 1,728 k-points): 37 s on 4 vCPUs (Intel Xeon).", "r²SCAN single point (7 atoms, 864 k-points): 18 s on 4 vCPUs (Intel Xeon).", "Together these used 9.5 vCPU-minutes."]}}